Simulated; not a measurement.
{"formula": "Sr2CrPt4Ge3", "space_group": "P-4m2", "property": "plasma frequency and Fermi velocity", "method": {"name": "r²SCAN", "program": "The DFT code and BoltzTraP2 26.3.1", "known_error": "In our tests on 28 metals, its plasma frequencies missed the measured ones by 13% in the median and were mostly too high, most of all in the magnets Fe and FeSn, at 1.7 and 2.6 times the measured."}, "notes": ["BoltzTraP2 interpolated the bands from 2360 irreducible k-points. The sums over the Fermi surface are at 300 K, without spin–orbit coupling. The plasma frequency is Drude's, unscreened. All electrons are taken to have one mean free path λ, which isn't calculated. Correlations that make electrons heavier are left out.", "These are the figures of the magnetic order that is given, and can change much with that order.", "The remaining notes are on the crystal's structure and ground state.", "r²SCAN puts the magnetic metals Cr, Fe and Co too low in energy beside many of their compounds, so one that has been made can seem unstable, most of all where that element is among its competing phases.", "r²SCAN can give a metal moments that are too large, or that the real one lacks, and can choose the wrong order."], "values": {"plasma_frequency_eV": 3.13, "rms_fermi_velocity_1e5_m_per_s": 4.29, "resistivity_times_mean_free_path_1e-16_ohm_m2": 23.1, "lowest_plasma_frequency_eV": 0.76, "highest_plasma_frequency_eV": 3.79, "resistivity_times_mean_free_path_along_best_axis_1e-16_ohm_m2": 15.8, "resistivity_times_mean_free_path_along_worst_axis_1e-16_ohm_m2": 272}, "structure": {"cell": {"a": 4.305, "c": 10.563}, "sites": [["Sr", "2g", 0, 0.5, 0.2507], ["Cr", "1a", 0, 0, 0], ["Pt", "1c", 0.5, 0.5, 0.5], ["Pt", "1d", 0, 0, 0.5], ["Pt", "2g", 0, 0.5, 0.8662], ["Ge", "1b", 0.5, 0.5, 0], ["Ge", "2g", 0, 0.5, 0.6297]], "relaxed_in": "r²SCAN", "starting_structure": "a calculated one from the Alexandria database"}, "ground_state": {"method": "r²SCAN", "program": "dft", "energy_above_hull_meV_per_atom": 55, "magnetic_order": "antiferromagnetic"}, "notes_on_the_results": {"notes": ["The plasma frequency is 3.79 eV in the ab plane and 0.76 along c, with a root mean square of 3.13. On their own k-mesh, these sums have 0.40 states per eV and atom at the Fermi level.", "The resistivity times λ is 15.8 × 10⁻¹⁶ Ω m² in the ab plane and 272 along c, with a harmonic mean of 23.1."]}, "run_times": {"this_property": ["r²SCAN single point with band energies, 18 runs (20 atoms, 243 k-points, spin-polarised): from 34 s (bands at 30 k-points) to 9.5 min (bands at 393 k-points) on 16 vCPUs, summing to 94 min.", "BoltzTraP2, band interpolation and Boltzmann transport, 6 runs (20 atoms, 20 bands): from 5 s (30 irreducible k-points) to 56 s (2,360 irreducible k-points) on 4 vCPUs (AMD EPYC), summing to 87 s.", "Together these used 25 vCPU-hours."]}}